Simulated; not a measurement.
{"material": "Na(110) on SiC(110) (zinc blende structure)", "family": "metal films on covalent crystals", "design": {"metal": "Na(110)", "substrate": "SiC(110)"}, "interface": "Na(110) on SiC(110) (zinc blende structure)", "metal_structure": "bcc", "model": "A clean film on a clean face, at 0 K. It is strained to a common cell with at least six of its atoms to a layer, and never to a smaller one or a multiple of that, even where the two lattices match, so it usually meets the face at many different sites. The work of adhesion is the work to part them, or twice the metal's surface energy if that is less. The contact angle follows from it by the Young–Dupré equation.", "method": "r²SCAN+rVV10 with PAW at 450 eV, in the DFT code. The learned potential PET-MAD searched for the face's reconstruction and the film's placing, and DFT relaxed the lowest that it found, with the ceramic's lower half held and the film's outer layers rigid. There is no dipole correction. Each material's crystal and surface energy, and an insulator's band edges, were calculated once beforehand, and aren't among this design's timed runs.", "check_against_measurements": {"summary": "This method failed its check. The work of adhesion was compared with published wetting, mostly read at second hand. Nearly all is of liquid drops, whose works were divided by 0.78, the median ratio of the liquids' measured tensions to the calculated surface energies. On 27 pairs, changes were 0.65 J/m² off, where 0.45 was allowed and predicting none gives 0.61, and the values were 0.7 J/m² too high on average, perhaps because the measured faces were oxidised. Changes of metal on one crystal were 0.44 off, against 0.70, and changes of crystal 0.92, against 0.36. The angle was not scored, and the height and the barrier are unchecked. Only six of the listed crystals were compared, and no film of Sb, Bi or a compound.", "properties": {}}, "warnings": ["A barrier below about 1 eV may be no barrier at all, since r²SCAN's Fermi level stops near its own conduction edge, which lies up to 0.8 eV below HSE06's."], "caution": "Some of these results are doubtful; see the notes after them.", "work_of_adhesion_J_per_m2": 0.53, "work_to_part_J_per_m2": 1.23, "work_to_part_before_sides_relax_J_per_m2": 1.62, "work_to_part_by_PET_MAD_J_per_m2": 1.02, "given_back_as_sides_relax_J_per_m2": {"film": 0.18, "ceramic": 0.22}, "contact_angle_degrees": 0, "metal_surface_energy_J_per_m2": 0.26, "ceramic_surface_energy_mean_of_both_faces_J_per_m2": 3.4, "first_layer_above_highest_ceramic_atom_angstrom": 1.99, "first_layer_to_nearest_ceramic_atom": {"Na–C": {"least_angstrom": 2.43, "mean_angstrom": 2.58, "film_atoms": 9, "film_atoms_near_the_least": 8, "near_means_within_angstrom": 0.35}, "Na–Si": {"least_angstrom": 2.82, "mean_angstrom": 2.96, "film_atoms": 9, "film_atoms_near_the_least": 8, "near_means_within_angstrom": 0.35}}, "in_the_top_angstrom_of_a_cell_of_the_bare_face": "1 C and 1 Si", "area_angstrom2": 107.1, "film_principal_strains": [-0.0253, -0.0253], "angle_as_laid_between_film_shortest_in_plane_bond_and_face_shortest_repeat_degrees": 15.8, "k_mesh": [3, 3, 1], "electron_barrier_with_HSE06_edges_eV": 0.35, "ceramic_HSE06_gap_on_its_mesh_eV": 2.22, "barrier_range_over_the_middle_atoms_eV": 0.23, "barrier_definition": "The bulk's HSE06 conduction edge, lined up on the electrostatic potential at the slab's middle atoms, less the slab's r²SCAN+rVV10 Fermi level. The range is the span of those atoms' line-ups. That span is between single sites of a thin, relaxed slab, and isn't the mean's error. In 173 test designs the innermost atoms alone moved the mean by at most about 0.25 eV.", "bulk_HSE06_and_r2SCAN_edges_seconds_on_16_CPUs": 9, "structure_relaxed_by_PET_MAD": {"cell_angstrom": [[6.154, 8.703, 0.0], [-6.154, 8.703, 0.0], [0.0, 0.0, 30.049]], "elements": ["C", "C", "C", "C", "C", "C", "C", "C", "Si", "Si", "Si", "Si", "Si", "Si", "Si", "Si", "C", "C", "C", "C", "C", "C", "C", "C", "Si", "Si", "Si", "Si", "Si", "Si", "Si", "Si", "C", "C", "C", "C", "C", "C", "C", "C", "Si", "Si", "Si", "Si", "Si", "Si", "Si", "Si", "C", "C", "C", "C", "C", "C", "C", "C", "Si", "Si", "Si", "Si", "Si", "Si", "Si", "Si", "C", "C", "C", "C", "C", "C", "C", "C", "Si", "Si", "Si", "Si", "Si", "Si", "Si", "Si", "C", "C", "C", "C", "C", "C", "C", "C", "Si", "Si", "Si", "Si", "Si", "Si", "Si", "Si", "Na", "Na", "Na", "Na", "Na", "Na", "Na", "Na", "Na", "Na", "Na", "Na", "Na", "Na", "Na", "Na", "Na", "Na", "Na", "Na", "Na", "Na", "Na", "Na", "Na", "Na", "Na", "Na", "Na", "Na", "Na", "Na", "Na", "Na", "Na", "Na"], "positions_angstrom": [[-1.532, 7.654, 5.5], [-1.532, 12.006, 5.5], [1.545, 3.303, 5.5], [1.545, 7.654, 5.5], [1.545, 12.006, 5.5], [-4.609, 7.654, 5.5], [4.622, 7.654, 5.5], [-1.532, 3.303, 5.5], [3.084, 12.856, 5.724], [-3.07, 8.504, 5.724], [0.007, 17.208, 5.724], [0.007, 4.153, 5.724], [0.007, 8.504, 5.724], [0.007, 12.856, 5.724], [-3.07, 12.856, 5.724], [3.084, 8.504, 5.724], [-3.073, 5.474, 7.006], [-3.073, 9.826, 7.006], [0.004, 1.123, 7.006], [0.004, 5.474, 7.006], [0.004, 9.826, 7.006], [0.004, 14.178, 7.006], [3.081, 5.474, 7.006], [3.081, 9.826, 7.006], [-1.535, 6.537, 6.974], [-1.535, 10.889, 6.974], [1.542, 2.186, 6.974], [1.542, 6.537, 6.974], [1.542, 10.889, 6.974], [-4.612, 6.537, 6.974], [4.62, 6.537, 6.974], [-1.535, 2.186, 6.974], [-1.539, 7.615, 8.569], [-1.539, 11.967, 8.569], [1.538, 3.264, 8.569], [1.538, 7.615, 8.569], [1.538, 11.967, 8.569], [-4.616, 7.615, 8.569], [4.616, 7.615, 8.569], [-1.539, 3.264, 8.569], [-3.077, 4.352, 8.569], [-3.077, 8.703, 8.569], [0.0, 0.0, 8.569], [0.0, 4.352, 8.569], [-0.0, 8.703, 8.569], [0.0, 13.055, 8.569], [3.077, 4.352, 8.569], [3.077, 8.703, 8.569], [-3.078, 5.449, 10.107], [-3.077, 9.778, 10.123], [-0.0, 1.076, 10.122], [-0.003, 5.448, 10.099], [0.002, 9.78, 10.122], [0.004, 14.146, 10.119], [3.081, 5.445, 10.102], [3.075, 9.778, 10.118], [-1.543, 6.538, 10.103], [-1.539, 10.87, 10.092], [1.541, 2.162, 10.084], [1.54, 6.524, 10.081], [1.536, 10.87, 10.074], [-4.616, 6.538, 10.116], [4.624, 6.529, 10.103], [-1.538, 2.159, 10.069], [-1.543, 7.629, 11.69], [-1.53, 11.981, 11.631], [1.541, 3.29, 11.617], [1.538, 7.622, 11.686], [1.538, 11.997, 11.622], [-4.62, 7.616, 11.708], [4.625, 7.611, 11.682], [-1.547, 3.294, 11.606], [-3.082, 4.375, 11.668], [-3.085, 8.706, 11.715], [0.004, -0.008, 11.709], [-0.003, 4.352, 11.64], [-0.008, 8.7, 11.697], [-0.008, 13.078, 11.695], [3.091, 4.352, 11.654], [3.094, 8.676, 11.679], [-3.081, 5.399, 13.195], [-3.075, 9.848, 13.235], [-0.006, 1.167, 13.234], [-0.016, 5.416, 13.165], [0.026, 9.835, 13.241], [-0.015, 14.089, 13.27], [3.077, 5.42, 13.184], [3.092, 9.827, 13.205], [-1.555, 6.375, 13.102], [-1.53, 10.798, 13.053], [-4.61, 10.794, 13.012], [1.533, 6.24, 12.918], [1.562, 10.684, 12.867], [1.529, 15.082, 13.17], [-1.543, 15.104, 13.141], [4.616, 10.719, 12.884], [3.172, 21.28, 15.136], [1.561, 17.592, 15.078], [4.615, 17.495, 15.074], [-0.359, 14.905, 15.766], [3.074, 14.225, 15.628], [-0.098, 21.515, 15.207], [0.346, 12.093, 15.133], [-1.575, 17.799, 15.174], [1.6, 25.904, 14.919], [2.77, 23.032, 18.365], [0.801, 19.963, 18.456], [4.163, 19.149, 18.428], [-1.283, 17.091, 18.697], [2.14, 16.172, 18.585], [5.533, 15.214, 18.357], [0.139, 13.192, 18.751], [3.548, 12.126, 18.454], [1.396, 9.416, 18.503], [3.49, 20.969, 21.573], [1.439, 18.068, 21.573], [4.858, 17.101, 21.573], [-0.613, 15.167, 21.573], [2.806, 14.2, 21.573], [0.071, 21.936, 21.573], [0.755, 11.299, 21.573], [-1.98, 19.035, 21.573], [2.122, 24.837, 21.573], [2.806, 22.903, 24.549], [0.755, 20.002, 24.549], [4.174, 19.035, 24.549], [-1.296, 17.101, 24.549], [2.122, 16.134, 24.549], [5.541, 15.167, 24.549], [0.071, 13.233, 24.549], [3.49, 12.266, 24.549], [1.439, 9.364, 24.549]]}, "structure_relaxed_by_DFT": {"cell_angstrom": [[6.154, 8.703, 0.0], [-6.154, 8.703, 0.0], [0.0, 0.0, 30.049]], "elements": ["C", "C", "C", "C", "C", "C", "C", "C", "Si", "Si", "Si", "Si", "Si", "Si", "Si", "Si", "C", "C", "C", "C", "C", "C", "C", "C", "Si", "Si", "Si", "Si", "Si", "Si", "Si", "Si", "C", "C", "C", "C", "C", "C", "C", "C", "Si", "Si", "Si", "Si", "Si", "Si", "Si", "Si", "C", "C", "C", "C", "C", "C", "C", "C", "Si", "Si", "Si", "Si", "Si", "Si", "Si", "Si", "C", "C", "C", "C", "C", "C", "C", "C", "Si", "Si", "Si", "Si", "Si", "Si", "Si", "Si", "C", "C", "C", "C", "C", "C", "C", "C", "Si", "Si", "Si", "Si", "Si", "Si", "Si", "Si", "Na", "Na", "Na", "Na", "Na", "Na", "Na", "Na", "Na", "Na", "Na", "Na", "Na", "Na", "Na", "Na", "Na", "Na", "Na", "Na", "Na", "Na", "Na", "Na", "Na", "Na", "Na", "Na", "Na", "Na", "Na", "Na", "Na", "Na", "Na", "Na"], "positions_angstrom": [[-1.532, 7.654, 5.5], [-1.532, 12.006, 5.5], [1.545, 3.303, 5.5], [1.545, 7.654, 5.5], [1.545, 12.006, 5.5], [-4.609, 7.654, 5.5], [4.622, 7.654, 5.5], [-1.532, 3.303, 5.5], [3.084, 12.856, 5.724], [-3.07, 8.504, 5.724], [0.007, 17.208, 5.724], [0.007, 4.153, 5.724], [0.007, 8.504, 5.724], [0.007, 12.856, 5.724], [-3.07, 12.856, 5.724], [3.084, 8.504, 5.724], [-3.073, 5.474, 7.006], [-3.073, 9.826, 7.006], [0.004, 1.123, 7.006], [0.004, 5.474, 7.006], [0.004, 9.826, 7.006], [0.004, 14.178, 7.006], [3.081, 5.474, 7.006], [3.081, 9.826, 7.006], [-1.535, 6.537, 6.974], [-1.535, 10.889, 6.974], [1.542, 2.186, 6.974], [1.542, 6.537, 6.974], [1.542, 10.889, 6.974], [-4.612, 6.537, 6.974], [4.62, 6.537, 6.974], [-1.535, 2.186, 6.974], [-1.539, 7.615, 8.569], [-1.539, 11.967, 8.569], [1.538, 3.264, 8.569], [1.538, 7.615, 8.569], [1.538, 11.967, 8.569], [-4.616, 7.615, 8.569], [4.616, 7.615, 8.569], [-1.539, 3.264, 8.569], [-3.077, 4.352, 8.569], [-3.077, 8.703, 8.569], [0.0, 0.0, 8.569], [0.0, 4.352, 8.569], [0.0, 8.703, 8.569], [0.0, 13.055, 8.569], [3.077, 4.352, 8.569], [3.077, 8.703, 8.569], [-3.078, 5.458, 10.104], [-3.075, 9.787, 10.114], [-0.002, 1.08, 10.112], [-0.006, 5.453, 10.093], [-0.002, 9.791, 10.112], [0.003, 14.153, 10.112], [3.08, 5.448, 10.095], [3.075, 9.784, 10.107], [-1.544, 6.547, 10.111], [-1.54, 10.883, 10.104], [1.54, 2.161, 10.077], [1.539, 6.526, 10.08], [1.535, 10.876, 10.076], [-4.619, 6.544, 10.121], [4.622, 6.533, 10.11], [-1.539, 2.164, 10.07], [-1.539, 7.649, 11.69], [-1.532, 11.985, 11.629], [1.535, 3.287, 11.596], [1.533, 7.633, 11.665], [1.54, 12.001, 11.612], [-4.618, 7.627, 11.697], [4.619, 7.613, 11.678], [-1.55, 3.299, 11.599], [-3.085, 4.38, 11.668], [-3.088, 8.722, 11.711], [-0.002, -0.01, 11.697], [-0.003, 4.353, 11.637], [-0.007, 8.728, 11.701], [-0.012, 13.08, 11.689], [3.091, 4.347, 11.649], [3.094, 8.683, 11.675], [-3.074, 5.419, 13.181], [-3.085, 9.858, 13.214], [-0.016, 1.155, 13.214], [-0.003, 5.412, 13.159], [0.022, 9.845, 13.237], [-0.011, 14.109, 13.229], [3.066, 5.412, 13.169], [3.09, 9.808, 13.203], [-1.542, 6.362, 13.076], [-1.541, 10.85, 13.135], [-4.617, 10.741, 12.937], [1.536, 6.237, 12.877], [1.56, 10.682, 12.868], [1.532, 15.087, 13.163], [-1.552, 15.1, 13.157], [4.606, 10.722, 12.889], [3.199, 21.33, 15.13], [1.559, 17.616, 15.099], [4.61, 17.483, 15.066], [-0.259, 14.932, 15.729], [3.049, 14.252, 15.623], [-0.157, 21.533, 15.211], [0.302, 12.024, 15.109], [-1.584, 17.744, 15.147], [1.585, 25.928, 14.903], [2.847, 23.018, 18.306], [0.828, 20.001, 18.331], [4.218, 19.184, 18.247], [-1.261, 17.116, 18.572], [2.153, 16.202, 18.45], [5.548, 15.213, 18.223], [0.195, 13.2, 18.66], [3.567, 12.124, 18.378], [1.427, 9.39, 18.452], [3.491, 20.97, 21.458], [1.439, 18.069, 21.458], [4.858, 17.102, 21.458], [-0.612, 15.168, 21.458], [2.807, 14.201, 21.458], [0.072, 21.937, 21.458], [0.756, 11.3, 21.458], [-1.98, 19.036, 21.458], [2.123, 24.838, 21.458], [2.807, 22.904, 24.434], [0.756, 20.003, 24.434], [4.174, 19.036, 24.434], [-1.296, 17.102, 24.434], [2.123, 16.135, 24.434], [5.542, 15.168, 24.434], [0.072, 13.234, 24.434], [3.491, 12.267, 24.434], [1.439, 9.366, 24.434]]}, "work_of_adhesion_is_capped": "The calculated work to part is larger than the metal's own work of cohesion, so the work of adhesion is the latter. The work to part is the interface's, and a margin of under about 0.1 J/m² doesn't settle which would break first.", "notes_on_the_results": {"warnings": ["The first layer's atoms have moved sideways against one another by 0.8 Å in rms, so that layer has turned or rearranged under the rest of the film, and the results are for that structure. In PET-MAD this placing takes 1.02 J/m² to part, against a median of 1.02 for all 16."]}, "run_times": ["search of a film's placings with PET-MAD (132 atoms): 114 s on 16 vCPUs (AMD EPYC).", "r²SCAN+rVV10 relaxation of a slab, 5 runs (36 to 132 atoms): 44 to 386 s each on 16 vCPUs (AMD EPYC, Intel Xeon).", "r²SCAN+rVV10 levels of a slab (132 atoms): 124 s on 16 vCPUs (Intel Xeon)."]}